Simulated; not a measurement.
{"formula": "MnCoRuGe", "space_group": "F-43m", "property": "altermagnetism and spin splitting", "method": {"name": "r²SCAN", "program": "dft", "known_error": "Its classing of a given order agreed with a second analysis for all 137 antiferromagnets in our tests, so it is as sure as the calculated order and structure."}, "notes": ["The remaining notes are on the crystal's structure and ground state.", "r²SCAN puts the magnetic metals Cr, Fe and Co too low in energy beside many of their compounds, so one that has been made can seem unstable, most of all where that element is among its competing phases.", "r²SCAN can give a metal moments that are too large, or that the real one lacks, and can choose the wrong order."], "caution": "The crystal's structure or ground state is in some doubt; see the notes after the results.", "structure": {"cell": {"a": 5.888}, "sites": [["Mn", "4a", 0, 0, 0], ["Co", "4c", 0.25, 0.25, 0.25], ["Ru", "4d", 0.75, 0.75, 0.75], ["Ge", "4b", 0.5, 0.5, 0.5]], "relaxed_in": "r²SCAN", "starting_structure": "a calculated one from the Open Quantum Materials Database"}, "values": {"is_altermagnet": false, "largest_spin_moment_within_a_sphere_μB": 3.45}, "ground_state": {"method": "r²SCAN", "program": "dft", "energy_above_hull_meV_per_atom": 58, "magnetic_order": "antiferromagnetic", "kind_of_order_is_decided_in_this_method": false}, "notes_on_the_results": {"notes": ["In the calculated order, spins are opposed in 1/4 of the Co–Mn pairs at 2.55 Å. The real crystal's pattern can be another.", "It isn't an altermagnet, since a translation takes one spin's atoms to the other's, which makes the two spins' bands the same at every k-point. None of the orders that were searched is one.", "The remaining notes are on the crystal's structure and ground state.", "The magnetic order is undecided, since the lowest states are too close to rank with confidence.", "In its magnetic order, a distortion strains the crystal by up to 0.7% and shifts atoms by up to 0.04 Å, which is averaged out in the structure that is given."]}}